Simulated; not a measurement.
{"formula": "ZnPtTeO6", "space_group": "P-31c", "property": "Bader charges", "method": {"name": "r²SCAN, with Bader's analysis of the density", "program": "our DFT code", "known_error": "In our tests on over 100 crystals, our DFT code's and VASP's mean charges of an element differed by 0.01 e in the median, and by about 0.3 e at most, in perchlorates, where our DFT code's match a calculation with all the electrons."}, "notes": ["A Bader charge is not an oxidation state: in a salt it's usually smaller, and in an alloy it also counts how the atoms share the space.", "Our own script averages the atoms' charges, and gives any maximum of the density on a bond between two like atoms of a non-metal or metalloid to those atoms.", "The values leave out spin–orbit coupling.", "The remaining notes are on the crystal's structure and ground state.", "The gap of an oxide of Zn, Cd, In or tetravalent Sn in r²SCAN is often half the real one."], "structure": {"cell": {"a": 5.136, "c": 8.893}, "sites": [["Zn", "2b", 0, 0, 0], ["Pt", "2c", "1/3", "2/3", 0.25], ["Te", "2d", "2/3", "1/3", 0.25], ["O", "12i", 0.0091, 0.3541, 0.6317]], "relaxed_in": "r²SCAN", "starting_structure": "a calculated one from the Alexandria database"}, "values": {"mean_charges_e": {"Zn": 1.47, "Pt": 1.65, "Te": 3.35, "O": -1.08}, "mean_basin_volumes_Å3": {"Zn": 9.3, "Pt": 12.3, "Te": 8.7, "O": 11.9}}, "ground_state": {"method": "r²SCAN", "program": "our DFT code", "energy_above_hull_meV_per_atom": 9, "magnetic_order": "none"}, "notes_on_the_results": {"notes": ["The remaining notes are on the crystal's structure and ground state.", "The crystal lies 9 meV per atom above another structure of this formula, one built by analogy with a form of NiPtTeO₆, in space group P4_2nm."]}, "run_times": {"this_property": ["Our DFT code, r²SCAN single point with Bader charges (18 atoms, 320 k-points): 22 s on 4 vCPUs (AMD EPYC)."]}}